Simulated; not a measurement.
{"formula": "ZrRuGa", "space_group": "P-62m", "property": "relaxed structure and formation energy", "method": {"name": "r²SCAN", "program": "dft", "known_error": "On alloys and other crystals with few anions or none in our tests, it missed measured formation enthalpies by 0.05 eV per atom and volumes by 1.5% on average. Its competing phases and elements may have used any of our builds. Put on one zero, their energies agreed within 0.13 meV per atom in nine of ten, but about one magnetic run in fifty ended in another state."}, "notes": ["A learned potential took the relaxation's first steps, and DFT finished it. No distortion of lower symmetry was looked for, except any that an order of spins or orbitals brings, so the crystal may be unstable against one.", "The hull is built from a list of measured and predicted phases of these elements, in the same method. Most of those were relaxed by a learned potential and then loosely by DFT, which in a few left the potential's cell as it was.", "In our tests the cohesive energies of 22 transition metals missed by 0.4 eV per atom on average, and a compound carries its elements' errors in proportion.", "The states at the Fermi level are averaged over about 0.1 eV.", "A label such as Ru1 counts that element's sites, in the structure's order.", "The formation energy is relative to ω-Zr (lower in r²SCAN than its usual form), hcp Ru and α-Ga."], "values": {"formation_energy_eV_per_atom": -0.645, "energy_above_hull_meV_per_atom": 64, "cohesive_energy_eV_per_atom": 5.59, "band_gap_eV": 0.0, "states_at_fermi_level_per_eV_per_atom": 0.72, "unenhanced_sommerfeld_coefficient_mJ_per_K2_per_mol_of_atoms": 1.7, "density_g_per_cm3": 8.64, "volume_Å3_per_atom": 16.79, "magnetic_order": "none", "dimensions_of_bonding": 3, "is_polar": false, "nearest_neighbours_Å": {"Ru–Ga": 2.58, "Zr–Ru": 2.78}, "neighbours": {"Zr": "5 Ru (4 at 2.78 and 1 at 2.87 Å), 6 Ga (2 at 2.93 and 4 at 3.03 Å) and 2 Zr at 3.29 Å", "Ru1": "6 Ga at 2.58 Å and 3 Zr at 2.87 Å", "Ru2": "3 Ga at 2.67 Å, 6 Zr at 2.78 Å and 2 Ru at 3.29 Å", "Ga": "4 Ru (2 at 2.58 and 2 at 2.67 Å), 6 Zr (2 at 2.93 and 4 at 3.03 Å) and 2 Ga at 3.29 Å"}, "lowest_mixture_of_other_formulas": [{"formula": "Zr3Ru4Ga", "space_group": "R-3m", "share_of_atoms": 0.593, "formation_energy_eV_per_atom": -0.683, "structure_is_by_analogy": true}, {"formula": "Zr3Ga5", "space_group": "Cmcm", "share_of_atoms": 0.296, "formation_energy_eV_per_atom": -0.673, "structure_is_from": "the Materials Project"}, {"formula": "RuGa2", "space_group": "Fddd", "share_of_atoms": 0.111, "formation_energy_eV_per_atom": -0.439, "structure_is_from": "the Materials Project"}], "energy_above_that_mixture_meV_per_atom": 8}, "structure": {"cell": {"a": 7.281, "c": 3.291}, "sites": [["Zr", "3f", 0.3936, 0, 0], ["Ru", "1a", 0, 0, 0], ["Ru", "2d", "1/3", "2/3", 0.5], ["Ga", "3g", 0.7267, 0, 0.5]], "relaxed_in": "r²SCAN", "before_relaxation": {"source": "a calculated one from the Open Quantum Materials Database", "space_group": "P-62m", "cell": {"a": 7.308, "c": 3.323}, "sites": [["Zr", "3f", 0.3941, 0, 0], ["Ru", "1a", 0, 0, 0], ["Ru", "2d", "1/3", "2/3", 0.5], ["Ga", "3g", 0.7265, 0, 0.5]]}}, "notes_on_the_results": {"notes": ["The crystal lies 64 meV per atom above another structure of this formula, one built by analogy with a form of HfRuSi, in space group P-62m too but with its atoms arranged differently. That structure has a formation energy of −0.709 eV per atom and 16.5 Å³ per atom, and is listed with 9 atoms in its primitive cell. On its own mesh of k-points, that structure's gap is zero in r²SCAN.", "The relaxed crystal is itself among the listed phases, one from OQMD.", "No lower state came from starting with parallel or opposed spins."]}, "run_times": {"relaxation_and_ground_state": ["The learned potential PET-MAD, first guess at the structure, which DFT may not use (9 atoms): 12 s on 4 vCPUs (AMD EPYC).", "r²SCAN single point, 11 runs: from 6 s (9 atoms, 275 k-points, light settings) to 38 s (18 atoms, 150 k-points, spin-polarised, light settings) on 4 vCPUs, summing to 2.8 min.", "r²SCAN single point (18 atoms, 198 k-points, spin-polarised, light settings): 23 s on 16 vCPUs (AMD EPYC).", "r²SCAN relaxation (9 atoms, 275 k-points, 5 steps): 17 s on 4 vCPUs (Intel Xeon).", "r²SCAN relaxation (9 atoms, 735 k-points, 4 steps): 7 s on 16 vCPUs (Intel Xeon).", "r²SCAN single point with band energies (9 atoms, 432 k-points, bands at 144 k-points): 9 s on 16 vCPUs (AMD EPYC).", "Together these used 24 vCPU-minutes."]}}